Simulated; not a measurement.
{"material": "amorphous Ti₄₉Zr₃₇Hf₁₄ oxide", "family": "amorphous high-κ oxides", "design": {"base": "Ti", "second": "Hf", "second_percent": 14, "third": "Zr", "third_percent": 37, "fourth": null, "fourth_percent": 0, "nitrogen": 0}, "nominal_atomic_percent": {"Hf": 4.67, "O": 66.67, "Ti": 16.33, "Zr": 12.33}, "method": "One cell of this glass, which learned potentials quenched from the melt and DFT then relaxed. One cell's values scatter about the glass's. Springs kept the hot anions from pairing. So fast a quench leaves more disorder than a real glass has, and the composition may really crystallise or unmix. VASP then calculated the cells in r²SCAN+rVV10 at one k-point, without spin. A cell counts as relaxed if no force is over 0.15 eV/Å. A learned potential proposes how the ions follow a strain or a field, and directions in which it slides are pinned. That can leave one cell's modulus a fifth too high. The moduli are Voigt's averages, an upper bound. Neighbours are counted within 1.32 times the cation's usual distance to its three nearest anions, and their means are over the cations. The mean bond length averages each kind of bond's median. The formation energy is from the elements' crystals and molecules, whose runs had their own cutoff and k-meshes, with no correction. The electrons' responses are plain r²SCAN's. The spectrum is of independent electrons on a finer mesh, with the empty bands raised by HSE06's shift. Tauc's line is fitted where α is 30,000 to 200,000 per cm, and no gap is given where it ends well below the cells' lowest transitions. The index is at 633 nm, from ε∞ in a finite field, with that spectrum's dispersion.", "check_against_measurements": {"summary": "Against measurements on dense films and bulk glasses of oxides and oxynitrides, this method's mean error, and its root-mean-square error in a change, were: density 1% low and 5% (45 cases); Young's modulus 18% low and 21% (29 cases); index 1% high and 3% (34 cases); dielectric constant κ 3% low and 37% (76 cases); Tauc gap 13% low and 23% (31 cases, and 1 with no value). Over amorphous materials of all sorts, they were 1% high and 2% for 50 bond lengths, and 1% high and 13% for 53 coordination numbers. No formation energy or thermal conductivity was compared.", "properties": {"density": {"bar": "met", "least_change_taken_as_resolved": "12%"}, "Young's modulus": {"bar": "missed, with an error in a change of 21% (23% among films), against a bar of 11% and 64% for predicting no change", "least_change_taken_as_resolved": "26%"}, "refractive index": {"bar": "missed, with an error in a change of 4.1% among films, against a bar of 3.5% and 19% for predicting no change", "least_change_taken_as_resolved": "7%"}, "dielectric constant κ": {"bar": "missed, with an error in a change of 37% (45% among films), against a bar of 15% and 90% for predicting no change", "least_change_taken_as_resolved": "57%"}, "Tauc gap": {"bar": "missed, with an error in a change of 23%, against a bar of 9% and 39% for predicting no change", "least_change_taken_as_resolved": "26%"}, "mean bond length": {"bar": "missed, with an error in a change of 2.7% among films, against a bar of 2% and 22% for predicting no change", "least_change_taken_as_resolved": "4%"}, "mean coordination number": {"bar": "missed, with an error in a change of 13% (15% among films), against a bar of 10% and 69% for predicting no change", "least_change_taken_as_resolved": "17%"}}}, "known_limit": "In the comparison with measurements, five of nine films with much La or Zr had a calculated κ of 1.6 to 1.8 times the measured one, though two of LaLuO₃ had a third too little. So a rise in κ that comes from adding either may not be real.", "atoms_in_the_cell": {"Hf": 5, "O": 66, "Ti": 16, "Zr": 12}, "density_g_per_cm3": 5.516, "youngs_modulus_gpa": 136.995, "mean_coordination": 6.242, "mean_bond_length_angstrom": 2.065, "formation_energy_ev_per_atom": -3.5, "static_dielectric_constant": 25.396, "refractive_index": 2.315, "tauc_gap_ev": 4.236, "bulk_modulus_gpa": 131.689, "shear_modulus_gpa": 51.633, "electronic_dielectric_constant": 5.108, "hse06_gap_between_levels_at_gamma_ev": 4.287, "failures": [], "structure_from_the_learned_potential": {"cubic_cell_side_angstrom": 10.492, "positions_angstrom": {"Hf": [[1.306, 9.93, 4.252], [1.686, 7.426, 6.085], [9.085, 6.371, 4.697], [3.578, 10.333, 7.127], [4.154, 6.211, 7.965]], "O": [[6.768, 9.615, 5.968], [2.447, 9.839, 8.885], [9.303, 9.935, 7.235], [9.01, 2.521, 3.716], [4.105, 5.115, 9.842], [1.652, 3.308, 5.801], [5.523, 9.887, 3.306], [5.977, 8.609, 0.365], [6.761, 0.332, 1.279], [0.041, 9.6, 2.832], [3.175, 5.924, 5.989], [3.959, 8.007, 1.716], [5.014, 4.258, 7.567], [2.41, 8.188, 4.307], [7.25, 4.566, 3.54], [9.042, 6.251, 0.08], [4.508, 5.476, 2.435], [7.402, 1.611, 5.967], [5.866, 6.679, 6.769], [7.335, 2.93, 1.55], [4.011, 0.09, 0.12], [5.224, 10.217, 8.222], [9.77, 3.901, 0.906], [2.009, 5.701, 3.43], [7.515, 9.751, 9.225], [7.43, 4.222, 8.691], [1.607, 1.112, 0.881], [9.709, 3.259, 5.975], [1.569, 9.555, 6.45], [2.788, 10.261, 2.761], [3.746, 7.482, 9.612], [2.402, 4.664, 7.943], [8.509, 6.943, 8.045], [7.995, 5.106, 5.904], [3.737, 2.622, 9.775], [6.068, 4.614, 0.744], [8.868, 1.999, 8.531], [9.362, 1.095, 1.136], [3.77, 8.088, 6.98], [4.309, 4.032, 4.549], [1.026, 7.476, 8.005], [4.306, 9.791, 5.276], [9.626, 5.671, 2.934], [0.906, 3.084, 3.046], [1.513, 8.546, 0.663], [1.976, 1.362, 4.275], [1.283, 5.672, 0.008], [7.927, 10.432, 3.575], [10.251, 8.101, 5.183], [10.19, 4.858, 8.454], [6.976, 6.8, 1.619], [1.254, 2.782, 9.337], [6.421, 2.134, 3.85], [7.854, 7.873, 4.196], [6.355, 1.671, 9.378], [10.223, 0.587, 5.033], [2.349, 3.677, 1.206], [6.194, 6.517, 9.236], [2.792, 1.606, 7.654], [0.298, 0.35, 9.425], [9.943, 8.447, 9.552], [4.892, 7.375, 4.281], [4.139, 2.205, 2.331], [0.321, 5.798, 5.846], [8.611, 8.816, 1.155], [4.71, 1.573, 5.998]], "Ti": [[2.487, 4.144, 9.887], [7.333, 5.671, 7.637], [0.369, 9.441, 8.187], [0.323, 2.336, 4.668], [7.89, 3.216, 4.905], [5.891, 0.631, 4.911], [3.657, 5.753, 4.104], [2.394, 1.873, 2.397], [3.899, 8.963, 3.303], [3.122, 8.873, 0.086], [5.802, 10.426, 10.094], [7.908, 1.376, 2.252], [0.496, 4.332, 6.895], [5.363, 8.181, 5.837], [2.451, 1.216, 9.593], [10.462, 6.423, 9.363]], "Zr": [[7.582, 0.725, 7.851], [7.034, 8.834, 2.348], [8.102, 4.942, 1.568], [5.471, 3.643, 2.685], [10.394, 9.739, 0.852], [5.093, 6.542, 0.657], [3.585, 3.275, 6.429], [5.691, 3.575, 9.468], [9.955, 2.318, 10.085], [7.798, 7.839, 9.893], [0.896, 4.859, 1.978], [8.788, 9.586, 5.2]]}}, "structure_relaxed_by_dft": {"cubic_cell_side_angstrom": 10.467, "positions_angstrom": {"Hf": [[1.301, 9.92, 4.255], [1.662, 7.395, 6.06], [9.043, 6.336, 4.696], [3.58, 10.287, 7.11], [4.145, 6.197, 7.955]], "O": [[6.754, 9.583, 5.955], [2.43, 9.815, 8.864], [9.251, 9.867, 7.21], [8.985, 2.502, 3.685], [4.101, 5.105, 9.83], [1.636, 3.311, 5.801], [5.51, 9.87, 3.296], [5.961, 8.584, 0.37], [6.742, 0.333, 1.284], [0.034, 9.677, 2.816], [3.168, 5.918, 5.983], [3.941, 7.992, 1.721], [5.037, 4.234, 7.561], [2.403, 8.17, 4.299], [7.232, 4.565, 3.545], [9.063, 6.259, 0.112], [4.477, 5.469, 2.433], [7.407, 1.564, 5.911], [5.856, 6.656, 6.753], [7.303, 2.924, 1.552], [4.012, 0.083, 0.11], [5.253, 10.231, 8.177], [9.738, 3.9, 0.886], [1.986, 5.668, 3.45], [7.515, 9.724, 9.243], [7.456, 4.224, 8.766], [1.634, 1.069, 0.869], [9.666, 3.266, 5.934], [1.562, 9.525, 6.438], [2.782, 10.248, 2.769], [3.733, 7.464, 9.589], [2.423, 4.654, 7.935], [8.519, 6.896, 8.058], [7.958, 5.094, 5.916], [3.73, 2.614, 9.747], [6.044, 4.608, 0.771], [8.799, 1.961, 8.372], [9.321, 1.147, 1.032], [3.77, 8.07, 6.979], [4.289, 4.009, 4.545], [1.024, 7.447, 7.983], [4.291, 9.752, 5.256], [9.604, 5.649, 2.939], [0.893, 3.061, 3.024], [1.5, 8.532, 0.67], [1.992, 1.374, 4.293], [1.296, 5.664, 0.002], [7.896, 10.431, 3.569], [10.241, 8.082, 5.139], [10.176, 4.786, 8.479], [6.98, 6.79, 1.587], [1.241, 2.775, 9.318], [6.398, 2.144, 3.841], [7.832, 7.853, 4.184], [6.35, 1.667, 9.38], [10.204, 0.601, 5.051], [2.35, 3.666, 1.207], [6.18, 6.502, 9.208], [2.784, 1.594, 7.627], [0.287, 0.399, 9.351], [9.924, 8.449, 9.527], [4.891, 7.351, 4.263], [4.136, 2.183, 2.319], [0.29, 5.782, 5.848], [8.602, 8.821, 1.172], [4.702, 1.561, 5.968]], "Ti": [[2.491, 4.126, 9.858], [7.314, 5.642, 7.665], [0.351, 9.433, 8.149], [0.333, 2.336, 4.649], [7.871, 3.193, 4.891], [5.884, 0.626, 4.863], [3.641, 5.722, 4.103], [2.392, 1.856, 2.383], [3.88, 8.944, 3.307], [3.113, 8.849, 0.091], [5.811, 10.403, 10.122], [7.931, 1.382, 2.229], [0.465, 4.305, 6.881], [5.357, 8.144, 5.823], [2.434, 1.203, 9.558], [10.453, 6.41, 9.336]], "Zr": [[7.468, 0.651, 7.803], [7.023, 8.801, 2.359], [8.089, 4.931, 1.568], [5.453, 3.639, 2.679], [10.373, 9.76, 0.83], [5.073, 6.529, 0.664], [3.581, 3.252, 6.428], [5.682, 3.556, 9.473], [9.846, 2.389, 9.927], [7.789, 7.811, 9.9], [0.888, 4.848, 1.961], [8.776, 9.57, 5.177]]}}, "run_times": ["melt and quench on the learned potential PET-MAD-S 1.6 (with VASP's single points, to correct its pressure), 6 runs (99 to 102 atoms): 6,133 to 7,364 s each on 4 vCPUs (AMD EPYC, Intel Xeon).", "r²SCAN+rVV10 relaxation in VASP, 6 runs (99 to 102 atoms): 441 to 1,851 s each on 16 vCPUs (AMD EPYC).", "r²SCAN response to a field in VASP, 4 runs (99 to 102 atoms): 1,645 to 2,936 s each on 16 vCPUs (AMD EPYC).", "r²SCAN+rVV10 force constants in VASP, 4 runs (99 to 102 atoms): 589 to 984 s each on 16 vCPUs (AMD EPYC, Intel Xeon).", "r²SCAN+rVV10 elastic constants in VASP, 6 runs (99 to 102 atoms): 1,092 to 1,875 s each on 16 vCPUs (AMD EPYC).", "HSE06 levels in VASP, 4 runs (99 to 102 atoms): 344 to 406 s each on 16 vCPUs (AMD EPYC).", "r²SCAN optical spectrum in VASP, 4 runs (99 to 102 atoms): 847 to 1,215 s each on 16 vCPUs (AMD EPYC)."]}